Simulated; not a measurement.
{"formula": "TaSe2", "space_group": "P6_3mc", "property": "phonon spectrum", "method": {"name": "harmonic phonons by finite displacements in r²SCAN+rVV10", "program": "The DFT code for the forces and phonopy 4.13 for the interpolation, with our own scripts for the force constants and sums", "known_error": "In our tests on crystals that r²SCAN makes magnetic metals, the highest optical frequency at Γ, without any longitudinal shift, was typically 4% from the measured one and at worst 19% (12 crystals), but it gave a stable ferromagnet (hcp Co) a large imaginary mode in two programs."}, "notes": ["The force constants are from frozen waves at 4 distinct wavevectors, on a superlattice that is at least 6 Å across. The softest waves were calculated again with more k-points.", "The electrons are smeared by 0.15 eV, which weakens any anomaly that comes from the Fermi surface.", "The sums over the modes are given whether or not the crystal survives to each temperature, and leave out anharmonicity, thermal expansion, the electrons' part and the spins' part.", "The k-points can move a metal's low modes far: in our tests a denser mesh raised one by half in one metal, and made a large imaginary one real in another.", "The spectrum is that of this magnetic state, and weak moments that the real metal lacks could hide an instability.", "An instability that the Fermi surface causes between the calculated wavevectors could be missed, as could a weak one to a uniform strain.", "The Debye temperature is that of a Debye spectrum with the same mean frequency, and can lie far from the usual one, which rests on the sound waves.", "The dispersion's lines are in the reciprocal axes of the conventional cell, and run from Γ up to the wave that doubles the primitive cell. A point with * is interpolated, which is least sure for the lowest branches, and can make a real mode imaginary. On a superlattice under 10 Å across, a low mode with * can be off by half or more, as one was in our test of HfVGe.", "The values leave out spin–orbit coupling.", "The remaining notes are on the crystal's structure and ground state.", "The magnetic orders were compared without spin–orbit coupling, which is strong on Ta, and can change which is lowest."], "caution": "Some of these results are doubtful; see the notes after them.", "values": {"has_imaginary_modes": false, "highest_frequency_cm-1": 268, "optical_frequencies_at_gamma_cm-1": [14, 14, 14, 14, 20, 20, 26, 27, 38, 136, 136, 137, 137, 138, 138, 138, 138, 204, 204, 205, 205, 205, 205, 205, 205, 233, 235, 236, 239, 258, 263, 264, 268], "frequencies_at_zone_boundary_cm-1": {"A": [8, 8, 8, 8, 14, 14, 18, 18, 18, 18, 35, 35, 136, 136, 136, 136, 138, 138, 138, 138, 205, 205, 205, 205, 206, 206, 206, 206, 233, 233, 237, 237, 259, 259, 266, 266], "M": [90, 92, 93, 93, 94, 94, 94, 96, 118, 119, 120, 120, 165, 166, 166, 167, 190, 190, 190, 190, 190, 190, 191, 191, 206, 207, 207, 207, 216, 216, 217, 217, 243, 243, 244, 244], "L": [91, 91, 93, 93, 94, 94, 95, 95, 118, 118, 120, 120, 165, 165, 167, 167, 190, 190, 190, 190, 190, 190, 191, 191, 206, 206, 207, 207, 216, 216, 217, 217, 243, 243, 244, 244]}, "dispersion_cm-1": {"(ζ, 0, 0)": {"ζ = 0": [0, 0, 0, 14, 14, 14, 14, 20, 20, 26, 27, 38, 136, 136, 137, 137, 137, 137, 138, 138, 204, 204, 205, 205, 205, 205, 205, 205, 233, 235, 236, 239, 258, 263, 264, 268], "ζ = 1/4*": [54, 56, 56, 58, 64, 66, 66, 67, 96, 97, 98, 99, 151, 152, 153, 153, 170, 171, 171, 172, 196, 197, 198, 198, 198, 198, 199, 199, 237, 239, 239, 240, 243, 243, 244, 244], "ζ = 1/2": [90, 92, 93, 93, 94, 94, 94, 96, 118, 119, 120, 120, 165, 166, 166, 167, 190, 190, 190, 190, 190, 190, 191, 191, 206, 207, 207, 207, 216, 216, 217, 217, 243, 243, 244, 244]}, "(ζ, ζ, 0)": {"ζ = 0": [0, 0, 0, 14, 14, 14, 14, 20, 20, 26, 27, 38, 136, 136, 137, 137, 137, 137, 138, 138, 204, 204, 205, 205, 205, 205, 205, 205, 233, 235, 236, 239, 258, 263, 264, 268], "ζ = 1/3*": [95, 95, 96, 96, 108, 108, 109, 109, 125, 125, 125, 126, 182, 183, 183, 184, 185, 185, 185, 186, 186, 187, 187, 188, 207, 207, 207, 207, 208, 208, 209, 209, 243, 243, 243, 243], "ζ = 1/2": [90, 92, 93, 93, 94, 94, 94, 96, 118, 119, 120, 120, 165, 166, 166, 167, 190, 190, 190, 190, 190, 190, 191, 191, 206, 207, 207, 207, 216, 216, 217, 217, 243, 243, 244, 244]}, "(0, 0, ζ)": {"ζ = 0": [0, 0, 0, 14, 14, 14, 14, 20, 20, 26, 27, 38, 136, 136, 137, 137, 137, 137, 138, 138, 204, 204, 205, 205, 205, 205, 205, 205, 233, 235, 236, 239, 258, 263, 264, 268], "ζ = 1/4*": [4, 4, 7, 11, 11, 17, 17, 20, 20, 21, 31, 37, 136, 136, 136, 136, 138, 138, 138, 138, 205, 205, 205, 205, 205, 205, 205, 205, 232, 234, 236, 238, 258, 261, 265, 267], "ζ = 1/2": [8, 8, 8, 8, 14, 14, 18, 18, 18, 18, 35, 35, 136, 136, 136, 136, 138, 138, 138, 138, 205, 205, 205, 205, 206, 206, 206, 206, 233, 233, 237, 237, 259, 259, 266, 266]}}, "density_of_states": {"bin_width_cm-1": 20, "percent_of_modes": [0, 2, 4, 5, 11, 10, 1, 5, 9, 20, 15, 6, 11, 0]}, "mean_frequency_cm-1": 163, "mean_frequency_by_element_cm-1": {"Ta": 135, "Se": 177}, "debye_temperature_of_the_mean_frequency_K": 313, "widest_gap_cm-1": 10, "branch_groups": [{"branches": 12, "range_cm-1": [0, 126], "kinetic_energy_percent": {"Ta": 64, "Se": 36}}, {"branches": 24, "range_cm-1": [136, 268], "kinetic_energy_percent": {"Se": 82, "Ta": 18}}], "zero_point_energy_meV_per_atom": 30.3, "vibrational_free_energy_meV_per_atom": {"50 K": 30, "100 K": 26, "200 K": 7, "298 K": -24, "600 K": -160, "1000 K": -399}, "vibrational_entropy_J_per_K_mol_atoms": {"50 K": 3.6, "100 K": 11.5, "200 K": 24.9, "298 K": 34.1, "600 K": 51.0, "1000 K": 63.6}, "isochoric_heat_capacity_J_per_K_mol_atoms": {"50 K": 7.0, "100 K": 15.9, "200 K": 22.0, "298 K": 23.5, "600 K": 24.6, "1000 K": 24.8}, "isochoric_specific_heat_at_298_K_J_per_g_K": 0.208, "mean_on_site_force_constant_N_per_m": {"Ta": 241, "Se": 158}, "rms_displacement_along_one_axis_at_298_K_Å": {"Ta": 0.077, "Se": 0.082}, "rms_displacement_along_one_axis_at_0_K_Å": {"Ta": 0.03, "Se": 0.038}, "rms_displacement_by_axis_at_298_K_Å": {"Ta": {"c": 0.088, "perpendicular to c": 0.071}, "Se": {"c": 0.084, "perpendicular to c": 0.081}}}, "measured": ["Measured on TaSe2 (1T, commensurate CDW (star-of-David), triclinic AC stacking, P-1): Debye temperature 206 K (single crystal, calorimetric, specific heat)."], "structure": {"cell": {"a": 3.455, "c": 25.884}, "sites": [["Ta", "2b", "1/3", "2/3", 0], ["Ta", "2b", "1/3", "2/3", 0.2492], ["Se", "2a", 0, 0, 0.0642], ["Se", "2a", 0, 0, 0.4356], ["Se", "2b", "1/3", "2/3", 0.685], ["Se", "2b", "1/3", "2/3", 0.8136]], "relaxed_in": "r²SCAN+rVV10", "starting_structure": "a calculated one from the Materials Project"}, "ground_state": {"method": "r²SCAN+rVV10", "program": "dft", "energy_above_hull_meV_per_atom": 0, "magnetic_order": "ferromagnetic", "kind_of_order_is_decided_in_this_method": false}, "notes_on_the_results": {"notes": ["The zone's boundary is listed only where a wave doubles the cell. The softest mode there has 54% of its kinetic energy on Ta and 46% on Se, and moves the atoms mostly perpendicular to c.", "The displacements are rough, since they rest on long waves that slide layers, chains or molecules past one another.", "The forces are those of its calculated ferromagnetic order at 0 K.", "The remaining notes are on the crystal's structure and ground state.", "The magnetic order is undecided, since the lowest states are too close to rank with confidence. DFT often gives a metal weak moments that the real one lacks, so this one's may not be real.", "Spin–orbit coupling takes the ground state's density of states at the Fermi level from 0.45 to 0.61 per eV per atom. So large a change may come from a sharp peak, and is then unreliable.", "Spin–orbit coupling takes the ground state's largest spin moment from 0.41 to 0.27 μB."]}, "run_times": {"this_property": ["r²SCAN+rVV10 single point, 44 runs (spin-polarised): from 23 s (12 atoms, 384 k-points) to 5.5 min (24 atoms, 192 k-points) on 16 vCPUs (AMD EPYC), summing to 2.2 h.", "r²SCAN+rVV10 single point, 6 runs (24 atoms, 512 k-points, spin-polarised): 3.9 to 5.1 min each on 32 vCPUs (AMD EPYC), summing to 26 min.", "phonopy, phonon spectrum and thermal properties from given force constants (12 atoms): 2 s on 4 vCPUs (AMD EPYC).", "phonopy, phonon density of states from given force constants (12 atoms): 2 s on 4 vCPUs (AMD EPYC).", "phonopy, phonon dispersion from given force constants (12 atoms): 2 s on 4 vCPUs (AMD EPYC).", "Together these used 49 vCPU-hours."]}}